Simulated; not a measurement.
{"formula": "Rb3Tl3SrBr8", "space_group": "R-3m", "property": "band gap", "method": {"name": "HSE06, without phonons or spin–orbit coupling, but for the values that name the coupling", "program": "dft", "known_error": "In our tests on ten halides of Tl or Pb, HSE06 without spin–orbit coupling missed the measured gap by 0.3 eV on average, either way."}, "notes": ["The change that spin–orbit coupling makes to the gap is from HSE06 made self-consistent with it.", "In our tests on five halides of Tl or Pb, HSE06's gap with the coupling was 0.4 to 1.0 eV narrower than the measured one.", "Coordinates of k are in the reciprocal axes of the conventional cell."], "structure": {"cell": {"a": 9.384, "c": 23.75}, "sites": [["Rb", "9d", 0.5, 0, 0.5], ["Tl", "9e", 0.5, 0, 0], ["Sr", "3a", 0, 0, 0], ["Br", "6c", 0, 0, 0.2522], ["Br", "18h", 0.1531, 0.8469, 0.0741]], "relaxed_in": "r²SCAN+rVV10", "starting_structure": "a calculated one from the Alexandria database"}, "values": {"band_gap_eV": 4.44, "gap_type": "indirect", "valence_top_at": "zone-boundary point k = (0.5, 0, 0.5)", "conduction_bottom_at": "zone-boundary point k = (0, 0, 1.5)", "least_direct_gap_eV": 4.61, "least_direct_gap_at": "zone-boundary point k = (0, 0, 1.5)", "band_gap_with_spin_orbit_eV": 4.21, "least_direct_gap_with_spin_orbit_eV": 4.36}, "ground_state": {"method": "r²SCAN+rVV10", "program": "dft", "energy_above_hull_meV_per_atom": 40, "band_gap_eV": 3.93, "band_gap_with_spin_orbit_eV": 3.69, "magnetic_order": "none"}, "run_times": {"this_property": ["HSE06 single point (15 atoms, 2×2×2 k-mesh): 8 s on 16 vCPUs (AMD EPYC).", "HSE06 single point with band energies (15 atoms, 9 k-points, bands at 2 k-points): 15 s on 16 vCPUs (AMD EPYC).", "HSE06+SOC single point with band energies (15 atoms, 9 k-points, bands at 2 k-points): 1.9 min on 32 vCPUs (Intel Xeon).", "Together these used 68 vCPU-minutes."]}}